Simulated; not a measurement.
{"subject": "A step of wet etching: the Ga–P bond of Ga(OH)₂(H₂O)–PH₂, attacked in water by HF, with 1 further water molecule", "context": "The cluster is a free molecule that stands for one site of GaP, with no lattice to hold it. A metal starts with at most four neighbours here, fewer than it has in many solids, and so may react far more easily than its film. Its levels include its uptake of water, which is taken to be fast, so they aren't like for like with a nonmetal's. It can take up only the case's own few waters, which it shares with any second metal, so it may still have too few. The etchant is met in dilute HF. Clusters and etchants are crossed systematically, so this needn't be a workable etch, and one step's rate isn't a film's etch rate.", "cluster_smiles": "[OH][Ga:1]([OH])(<-[OH2])[PH2:2]", "etchant_smiles": "[FH:3]", "numbered_atoms": "1 is the centre, 2 leaves it, and 3 or an atom like it attacks. Protons on N, O, S and halogens are free to move, so the names are of the starting forms.", "total_charge": 0, "method": {"search": "A learned potential (OrbMol-v2), with a correction for the solvent that we fitted to DFT, searched at random for the complexes, intermediates and saddles, with protons passing directly or by way of the other molecules. It kept only paths on which the named etchant breaks the named bond, though a water may bind the centre too, and which leave the cluster's other bonds whole. So an attack by another of the molecules, on another bond or on a capping group may be faster. Most of that search ran on a quicker network that we taught to copy the potential, which then refined the lowest. A second search tried more of the waters on each metal, and other ways of sharing them and their protons, at the minima and saddles of the likelier paths, and a third did so again at those that then seemed to decide the barrier. DFT converged those that seemed clearly lower, and ωB97M-V chose among them. B3LYP-D4 binds each of a metal's ligands about 10 kJ/mol more weakly than ωB97M-V. That, and its liking for H₃O⁺, were then allowed for in choosing those forms, the paths and the side wells. All structures are closed shells, so no path by way of radicals, or of the solid's own electrons and holes, was searched.", "structures_and_vibrations": "B3LYP-D4 in PySCF, in a C-PCM continuum of water with SMD's radii (but at least 2 Å for metals), then converged the lowest candidates, followed each saddle downhill to both its ends by relaxations in short steps, and gave the vibrations, by differences of its forces. Its basis is def2-SVP on H to F, and def2-TZVP on heavier atoms without the main groups' f functions, with diffuse functions on N, chalcogens and halogens. Every structure, vibration and energy here is from DFT or beyond. ", "energies": "Final energies are single points by PySCF, in the def2-TZVPD basis with density fitting, in SMD's continuum of water at 25 °C, with SMD18's radii for Br and I and at least 2 Å for each metal. Elements past Kr have def2's scalar-relativistic core potentials, and there is no other relativity, no spin–orbit coupling and no counterpoise correction. The second continuum is C-PCM, with 1.2 times the van der Waals radii (1.32 Å for H, and at least 2.4 Å for metals) and no surface tensions. The values in a vacuum are on the same structures. There most ions with two or more negative charges don't bind their last electrons, which only the basis holds in. CCSD(T) is a composite estimate of its basis limit in a vacuum, with ωB97M-V's solvation energy added: Hartree–Fock in quadruple zeta, MP2's correlation extrapolated from triple and quadruple zeta (both by PySCF), and Psi4's DLPNO-CCSD(T) less its local MP2 in triple zeta, with its normal cut-offs, but for a tight one on pairs and looser ones on triples. The bases are jun-cc-pV(n+d)Z for H, B to F and Al to Cl, cc-pwCVnZ for the d block, and aug-cc-pwCVnZ less its highest diffuse shell for the heavier p block, with core potentials from Cu on. The d block's outer cores and the heavier p block's d shells are correlated, and other cores are frozen. On 14 small reactions of ours, the local approximation was 0.014 eV (0.6% of their mean size) from canonical CCSD(T) on average, and at most 0.04 eV (3%), and bound every complex a little too weakly.", "charges_and_bond_orders": "Charges, Wiberg's bond orders (both in intrinsic atomic orbitals) and frontier levels are ωB97M-V's in SMD. Atoms are numbered by their lines in that point's own structure, and angles are in degrees.", "free_energies": "A free energy adds to each method's energy the zero-point and thermal terms of a rigid rotor and harmonic oscillator, with Grimme's free-rotor entropy for soft modes, at 1 mol/L. Each state is the lowest arrangement that was found for it, with no symmetry number or entropy of conformers, so values are for one bond. Changes of conformer and of hydrogen bonds, the moves of protons away from an intermediate's centre or within the reactants' and products' complexes, and a metal's uptake of water are all taken to be fast.", "barriers_and_rates": "The barrier is the largest rise in free energy along the path, from the separate reactants, their complex, or any intermediate that is reached before that rise's top. B3LYP-D4, with estimated thermal terms, judges which minima off the path are so reached. But where such a minimum seemed deep enough to raise the barrier, and its way in lay within about 30 kJ/mol of that top, ωB97M-V at 25 °C settles it for all methods. Every method's barrier is along the path that is lowest by ωB97M-V, which needn't be its own lowest. Rates are Eyring's, with no tunnelling or recrossing. The continuum is that of pure water at 25 °C at every temperature, which is a rough stand-in for a hot or concentrated bath, and its own entropy is counted in the energy. Bringing molecules together costs a gas's entropy here, so a barrier from the separate reactants probably grows too fast with temperature, by roughly 15 kJ/mol in 100 K, and these rates give no reliable activation energy."}, "known_errors": "These calculations missed their check against measurements, in every method. On 31 measured rates of molecules in water, ωB97M-V's barriers are 13 kJ/mol (17%) off on average, which is over a hundredfold in rate. It orders 49 of 53 clearly different pairs of molecules' rates rightly, but its differences are about as far off as the measured ones are large. Against 19 etch rates of Si, Ge and their compounds, each taken as one site's barrier, it's 27 kJ/mol (30%) off, and orders only 16 of 21 clear pairs rightly, so it doesn't predict selectivities. Its 22 activation energies are 30 kJ/mol (51%) too low on average. No molecule tested an oxidation, fluoride's attack on Si, or any bond of Si or Ge but Si–O, and nothing tested HfO₂, ZrO₂, a low-k film or any III–V compound but AlN. For metals, ωB97M-V's barriers are 15 kJ/mol (29%) too low on average for eight exchanges on dissolved Al and Ga. Against nine etch rates of metals' oxides they are 44 (54%) too low, and order only 8 of 14 clear pairs rightly. In our own tests, three new searches in place of the one, with an earlier and less thorough way of following them up, moved 102 barriers by 4 kJ/mol (6%) on average, 13 of them by over 10, and by at most 26. Converging and vibrating the structures again in a triple-zeta basis on every atom moved 21 smaller cases' barriers by 1.2 kJ/mol (1.4%) on average, and by at most 4. The forces leave out the grid's response. Adding it, on a finer grid, moved 34 structures' free energies by 0.3 kJ/mol on average (0.4% of a typical barrier), and by at most 3.", "separate_reactants": {"about": "The zero of every level is the cluster alone at 1 mol/L, and the etchant together with its waters at 1 mol/L, each in the continuum. Its metal has taken up no more water there, so the other levels include any that it then binds.", "cluster": {"centre": "Ga2", "centre's_charge": 1.12, "centre's_neighbours": [{"atoms": "Ga2–P5", "group": "PH₂, which leaves", "length_ang": 2.334, "bond_order": 0.93, "charge": -0.23}, {"atoms": "Ga2–O1", "group": "OH", "length_ang": 1.851, "bond_order": 0.69, "charge": -0.94, "hydrogen_bonds_accepted": 0, "angle_from_the_leaving_atom": 122}, {"atoms": "Ga2–O3", "group": "OH", "length_ang": 1.849, "bond_order": 0.69, "charge": -0.94, "hydrogen_bonds_accepted": 0, "angle_from_the_leaving_atom": 123}, {"atoms": "Ga2–O4", "group": "OH₂", "length_ang": 2.085, "bond_order": 0.33, "charge": -0.68, "hydrogen_bonds_accepted": 0, "angle_from_the_leaving_atom": 106}], "highest_filled_eV": -9.185, "lowest_empty_eV": 0.52}, "etchant_with_its_waters": {"molecules": "HF + H₂O", "highest_filled_eV": -12.33}}, "mechanism": "binding first: the metal takes a new group, beside its waters or in place of one, and the bond breaks afterwards", "lowest_path_found": [{"point": "the reactants' complex", "molecules": "GaH₆PO₃ + HF + H₂O", "free_energy_at_25_C_kJ_per_mol": {"ωB97M-V": -6.2, "PBE0-D3(BJ)": -14.0, "r²SCAN-D4": -18.0, "LC-ωPBE-D3(BJ)": -8.3, "CCSD(T)": 2.6, "ωB97M-V in C-PCM": -9.0}, "energy_without_thermal_terms_by_ωB97M-V_kJ_per_mol": -51.7, "centre": "Ga2", "centre's_charge": 1.14, "centre's_neighbours": [{"atoms": "Ga2–P5", "group": "PH₂, which leaves", "length_ang": 2.326, "bond_order": 0.96, "charge": -0.2}, {"atoms": "Ga2–O1", "group": "OH₂", "length_ang": 1.92, "bond_order": 0.52, "charge": -0.77, "hydrogen_bonds_accepted": 0, "angle_from_the_leaving_atom": 115}, {"atoms": "Ga2–O3", "group": "OH₂", "length_ang": 1.999, "bond_order": 0.41, "charge": -0.71, "hydrogen_bonds_accepted": 0, "angle_from_the_leaving_atom": 111}, {"atoms": "Ga2–O4", "group": "OH", "length_ang": 1.841, "bond_order": 0.71, "charge": -0.94, "hydrogen_bonds_accepted": 0, "angle_from_the_leaving_atom": 125}]}, {"point": "saddle 1", "what": "Between the two ends of its descents, Ga2–F6 forms, H11 moves from F6 to O7 and H15 moves from O7 to O3.", "unstable_mode_per_cm": "221i", "that_mode_mostly_changes": ["O7–H11", "F6–H11", "O3–H15", "Ga2–F6"], "free_energy_at_25_C_kJ_per_mol": {"ωB97M-V": 26.0, "PBE0-D3(BJ)": 25.0, "r²SCAN-D4": 12.9, "LC-ωPBE-D3(BJ)": 28.8, "CCSD(T)": 39.6, "ωB97M-V in C-PCM": 21.7}, "energy_without_thermal_terms_by_ωB97M-V_kJ_per_mol": -19.2, "centre": "Ga2", "centre's_charge": 1.09, "centre's_neighbours": [{"atoms": "Ga2–P5", "group": "PH₂, which leaves", "length_ang": 2.338, "bond_order": 0.92, "charge": -0.24}, {"atoms": "Ga2–O1", "group": "OH₂", "length_ang": 2.163, "bond_order": 0.3, "charge": -0.69, "hydrogen_bonds_accepted": 0, "angle_from_the_leaving_atom": 96}, {"atoms": "Ga2–O3", "group": "OH", "length_ang": 1.901, "bond_order": 0.57, "charge": -0.87, "hydrogen_bonds_accepted": 1, "angle_from_the_leaving_atom": 123}, {"atoms": "Ga2–O4", "group": "OH", "length_ang": 1.855, "bond_order": 0.68, "charge": -0.94, "hydrogen_bonds_accepted": 0, "angle_from_the_leaving_atom": 128}, {"atoms": "Ga2–F6", "group": "F", "length_ang": 2.298, "bond_order": 0.22, "charge": -0.57, "hydrogen_bonds_accepted": 1, "angle_from_the_leaving_atom": 89}], "other_changing_bonds": [{"atoms": "O3–H15", "length_ang": 1.516, "bond_order": 0.2}, {"atoms": "F6–H11", "length_ang": 1.156, "bond_order": 0.39}, {"atoms": "O7–H11", "length_ang": 1.197, "bond_order": 0.43}, {"atoms": "O7–H15", "length_ang": 1.038, "bond_order": 0.63}]}, {"point": "intermediate 1", "what": "an intermediate with the bond whole, and a new group other than water on the metal", "molecules": "GaH₅PO₂F + 2 H₂O", "free_energy_at_25_C_kJ_per_mol": {"ωB97M-V": -26.1, "PBE0-D3(BJ)": -30.5, "r²SCAN-D4": -33.6, "LC-ωPBE-D3(BJ)": -24.6, "CCSD(T)": -19.7, "ωB97M-V in C-PCM": -35.0}, "energy_without_thermal_terms_by_ωB97M-V_kJ_per_mol": -77.4, "centre": "Ga2", "centre's_charge": 1.16, "centre's_neighbours": [{"atoms": "Ga2–P5", "group": "PH₂, which leaves", "length_ang": 2.327, "bond_order": 0.96, "charge": -0.21}, {"atoms": "Ga2–O1", "group": "OH₂", "length_ang": 1.996, "bond_order": 0.41, "charge": -0.71, "hydrogen_bonds_accepted": 0, "angle_from_the_leaving_atom": 112}, {"atoms": "Ga2–O3", "group": "OH", "length_ang": 1.86, "bond_order": 0.65, "charge": -0.89, "hydrogen_bonds_accepted": 1, "angle_from_the_leaving_atom": 121}, {"atoms": "Ga2–F6", "group": "F", "length_ang": 1.836, "bond_order": 0.55, "charge": -0.65, "hydrogen_bonds_accepted": 0, "angle_from_the_leaving_atom": 117}]}, {"point": "saddle 2", "what": "Between the two ends of its descents, H10 moves from O4 to P5, H14 moves from O3 to O7 and H15 moves from O7 to O4.", "unstable_mode_per_cm": "1143i", "that_mode_mostly_changes": ["O4–H10", "P5–H10"], "free_energy_at_25_C_kJ_per_mol": {"ωB97M-V": 43.8, "PBE0-D3(BJ)": 27.3, "r²SCAN-D4": 20.3, "LC-ωPBE-D3(BJ)": 30.4, "CCSD(T)": 51.6, "ωB97M-V in C-PCM": 37.5}, "energy_without_thermal_terms_by_ωB97M-V_kJ_per_mol": 3.6, "centre": "Ga2", "centre's_charge": 1.21, "centre's_neighbours": [{"atoms": "Ga2–P5", "group": "PH₃, which leaves", "length_ang": 2.363, "bond_order": 0.77, "charge": -0.01}, {"atoms": "Ga2–O1", "group": "OH", "length_ang": 1.85, "bond_order": 0.69, "charge": -0.94, "hydrogen_bonds_accepted": 0, "angle_from_the_leaving_atom": 120}, {"atoms": "Ga2–O3", "group": "OH", "length_ang": 1.865, "bond_order": 0.63, "charge": -0.89, "hydrogen_bonds_accepted": 1, "angle_from_the_leaving_atom": 106}, {"atoms": "Ga2–F6", "group": "F", "length_ang": 1.851, "bond_order": 0.53, "charge": -0.66, "hydrogen_bonds_accepted": 0, "angle_from_the_leaving_atom": 106}], "other_changing_bonds": [{"atoms": "O4–H10", "length_ang": 1.27, "bond_order": 0.36}, {"atoms": "O4–H15", "length_ang": 1.023, "bond_order": 0.67}, {"atoms": "P5–H10", "length_ang": 1.673, "bond_order": 0.56}]}, {"point": "intermediate 2", "what": "an intermediate with the bond whole, and a new group other than water on the metal", "molecules": "GaH₇PO₃F + H₂O", "free_energy_at_25_C_kJ_per_mol": {"ωB97M-V": -11.1, "PBE0-D3(BJ)": -5.0, "r²SCAN-D4": -18.5, "LC-ωPBE-D3(BJ)": -12.7, "CCSD(T)": -0.4, "ωB97M-V in C-PCM": -22.1}, "energy_without_thermal_terms_by_ωB97M-V_kJ_per_mol": -57.3, "centre": "Ga2", "centre's_charge": 1.25, "centre's_neighbours": [{"atoms": "Ga2–P5", "group": "PH₃, which leaves", "length_ang": 2.615, "bond_order": 0.48, "charge": 0.25}, {"atoms": "Ga2–O1", "group": "OH", "length_ang": 1.864, "bond_order": 0.63, "charge": -0.9, "hydrogen_bonds_accepted": 1, "angle_from_the_leaving_atom": 95}, {"atoms": "Ga2–O3", "group": "OH₂", "length_ang": 2.109, "bond_order": 0.33, "charge": -0.7, "hydrogen_bonds_accepted": 0, "angle_from_the_leaving_atom": 173}, {"atoms": "Ga2–O4", "group": "OH", "length_ang": 1.849, "bond_order": 0.68, "charge": -0.95, "hydrogen_bonds_accepted": 0, "angle_from_the_leaving_atom": 88}, {"atoms": "Ga2–F6", "group": "F", "length_ang": 1.846, "bond_order": 0.52, "charge": -0.66, "hydrogen_bonds_accepted": 0, "angle_from_the_leaving_atom": 86}]}, {"point": "saddle 3", "what": "Between the two ends of its descents, Ga2–P5 breaks.", "unstable_mode_per_cm": "48i", "that_mode_mostly_changes": ["Ga2–P5"], "free_energy_at_25_C_kJ_per_mol": {"ωB97M-V": -13.5, "PBE0-D3(BJ)": -5.0, "r²SCAN-D4": -15.8, "LC-ωPBE-D3(BJ)": -10.8, "CCSD(T)": -7.6, "ωB97M-V in C-PCM": -19.3}, "energy_without_thermal_terms_by_ωB97M-V_kJ_per_mol": -55.0, "note": "By ωB97M-V, with the thermal terms, it lies under a neighbouring minimum, and so is no barrier from that side.", "centre": "Ga2", "centre's_charge": 1.42, "centre's_neighbours": [{"atoms": "Ga2–P5", "group": "PH₃, which leaves", "length_ang": 3.814, "bond_order": 0.05, "charge": 0.05}, {"atoms": "Ga2–O1", "group": "OH", "length_ang": 1.823, "bond_order": 0.72, "charge": -0.93, "hydrogen_bonds_accepted": 0, "angle_from_the_leaving_atom": 68}, {"atoms": "Ga2–O3", "group": "OH₂", "length_ang": 1.966, "bond_order": 0.43, "charge": -0.7, "hydrogen_bonds_accepted": 0, "angle_from_the_leaving_atom": 172}, {"atoms": "Ga2–O4", "group": "OH", "length_ang": 1.842, "bond_order": 0.67, "charge": -0.91, "hydrogen_bonds_accepted": 1, "angle_from_the_leaving_atom": 83}, {"atoms": "Ga2–F6", "group": "F", "length_ang": 1.818, "bond_order": 0.57, "charge": -0.64, "hydrogen_bonds_accepted": 0, "angle_from_the_leaving_atom": 82}], "other_imaginary_modes_counted_as_real_per_cm": ["26i"]}, {"point": "the products' complex", "molecules": "GaH₆O₄F + H₃P", "free_energy_at_25_C_kJ_per_mol": {"ωB97M-V": -21.0, "PBE0-D3(BJ)": -5.7, "r²SCAN-D4": -22.1, "LC-ωPBE-D3(BJ)": -15.5, "CCSD(T)": -12.5, "ωB97M-V in C-PCM": -22.5}, "energy_without_thermal_terms_by_ωB97M-V_kJ_per_mol": -62.7, "centre": "Ga2", "centre's_charge": 1.37, "centre's_neighbours": [{"atoms": "Ga2–P5", "group": "PH₃, which leaves", "length_ang": 4.265, "bond_order": 0, "charge": 0.06}, {"atoms": "Ga2–O1", "group": "OH₂", "length_ang": 2.125, "bond_order": 0.3, "charge": -0.68, "hydrogen_bonds_accepted": 0}, {"atoms": "Ga2–O3", "group": "OH", "length_ang": 1.845, "bond_order": 0.68, "charge": -0.95, "hydrogen_bonds_accepted": 0}, {"atoms": "Ga2–O4", "group": "OH₂", "length_ang": 2.128, "bond_order": 0.31, "charge": -0.68, "hydrogen_bonds_accepted": 0}, {"atoms": "Ga2–F6", "group": "F", "length_ang": 1.837, "bond_order": 0.54, "charge": -0.66, "hydrogen_bonds_accepted": 0}, {"atoms": "Ga2–O7", "group": "OH", "length_ang": 1.843, "bond_order": 0.68, "charge": -0.95, "hydrogen_bonds_accepted": 0}]}], "barrier": {"at_25_C_kJ_per_mol": {"ωB97M-V": 69.9, "PBE0-D3(BJ)": 57.7, "r²SCAN-D4": 53.9, "LC-ωPBE-D3(BJ)": 55.0, "CCSD(T)": 71.4, "ωB97M-V in C-PCM": 72.5}, "range_over_the_methods_kJ_per_mol": 18.6, "that_range_as_percent_of_ωB97M-V's_barrier": 27, "by_ωB97M-V_it_runs": "from intermediate 1 to saddle 2", "its_parts_by_ωB97M-V_kJ_per_mol": {"energy_in_a_vacuum": 108.2, "the_continuum": -27.2, "zero_point_energy": -13.6, "thermal_enthalpy": -1.9, "minus_T_times_entropy": 4.4}, "the_same_rise_by_the_structures'_B3LYP-D4_kJ_per_mol": 60.4}, "rates": [{"celsius": 25, "barrier_by_ωB97M-V_kJ_per_mol": 69.9, "log10_of_the_rate_per_second_with_1_mol_per_L_of_etchant": {"ωB97M-V": 0.6, "PBE0-D3(BJ)": 2.7, "r²SCAN-D4": 3.3, "LC-ωPBE-D3(BJ)": 3.2, "CCSD(T)": 0.3, "ωB97M-V in C-PCM": 0.1}}, {"celsius": 80, "barrier_by_ωB97M-V_kJ_per_mol": 70.5, "log10_of_the_rate_per_second_with_1_mol_per_L_of_etchant": {"ωB97M-V": 2.4, "PBE0-D3(BJ)": 4.2, "r²SCAN-D4": 4.8, "LC-ωPBE-D3(BJ)": 4.6, "CCSD(T)": 2.2, "ωB97M-V in C-PCM": 2.1}}], "net_reaction": {"about": "That bond's reaction with the neutral reagent, between separate molecules in the continuum with no explicit water, each at 1 mol/L but for water, which is pure. Against eight measured equilibria, ωB97M-V's net reactions are 28 kJ/mol (109%) too favourable for the four in which HF replaces a borate's OH, and 6 (47%) off on average for the rest. Against the NBS tables (Wagman et al., J. Phys. Chem. Ref. Data 11, Suppl. 2, 1982), ωB97M-V in SMD hydrates a lone HF 14 kJ/mol (43%) too weakly, and a water 4 kJ/mol (16%) too strongly, which by itself makes the side with HF too high.", "smiles": "F + [OH][Ga]([OH])(<-[OH2])[PH2] >> P + [OH][Ga]([OH])(<-[OH2])[F]", "free_energy_at_25_C_kJ_per_mol": {"ωB97M-V": -60.4, "PBE0-D3(BJ)": -49.2, "r²SCAN-D4": -60.1, "LC-ωPBE-D3(BJ)": -59.2, "CCSD(T)": -55.8, "ωB97M-V in C-PCM": -59.9}, "energy_without_thermal_terms_by_ωB97M-V_kJ_per_mol": -50.4}, "other_saddles_or_held_points": {"about": "These are the structures' own B3LYP-D4 energies, with no thermal terms, above the reactants' complex. None is on the paths above.", "list": [{"between": ["intermediate 2", "an intermediate with the bond whole, and no new group other than water on the metal"], "is_a_saddle": true, "energy_kJ_per_mol": 53.1, "changing_bonds_ang": ["Ga–F 2.29", "O–H 1.55", "F–H 1.14", "O–H 1.03", "O–H 1.22"]}, {"between": ["the reactants' complex", "an intermediate with the bond whole, and no new group other than water on the metal"], "is_a_saddle": true, "energy_kJ_per_mol": 62.1, "changing_bonds_ang": ["P–H 1.54", "F–H 1.38"]}]}, "starts_in_the_search": 9766, "series": ["Ga(OH)₂(H₂O) bound to an element of group V, in which what changes is the group that leaves", "M(OH)₂(H₂O)–PH₂, in which what changes is the element M", "Ga(OH)₂(H₂O)–PH₂ with each etchant"], "structures_ang": {"the separate cluster": ["O -1.151 -0.376 1.801", "Ga -0.416 0.372 0.276", "O -0.012 2.095 0.812", "O 1.518 -0.405 0.326", "P -1.247 -0.120 -1.848", "H -1.547 -1.241 1.620", "H 0.282 2.644 0.070", "H 1.588 -1.322 0.006", "H 1.930 -0.399 1.209", "H -0.044 0.250 -2.509", "H -0.902 -1.498 -1.764"], "the reactants' complex": ["O 0.882 -0.056 1.538", "Ga -0.599 -0.768 0.544", "O -0.124 -0.221 -1.319", "O -1.874 0.493 0.962", "P -0.874 -3.071 0.711", "F 1.546 2.151 1.086", "O 0.751 2.201 -1.408", "H 1.662 -0.633 1.553", "H 0.518 -0.800 -1.762", "H -2.752 0.234 0.649", "H 0.024 2.835 -1.514", "H 0.200 -3.350 -0.179", "H -1.866 -3.105 -0.307", "H 1.061 2.303 -0.469", "H 0.218 0.741 -1.404", "H 1.228 1.046 1.319"], "saddle 1": ["O -2.233 0.579 1.134", "Ga -0.264 -0.138 0.601", "O -0.224 0.826 -1.037", "O 0.385 0.964 1.944", "P -0.782 -2.414 0.735", "F 1.936 -0.708 0.260", "O 2.201 0.601 -1.657", "H -2.299 1.549 1.156", "H -0.828 0.436 -1.688", "H 1.341 0.835 2.031", "H 2.205 -0.083 -0.675", "H -0.271 -2.717 -0.556", "H -2.124 -2.266 0.288", "H 2.702 1.417 -1.490", "H 1.192 0.834 -1.579", "H -2.937 0.284 0.533"], "intermediate 1": ["O -1.348 -0.077 -0.560", "Ga 0.413 0.675 -1.118", "O 1.679 -0.182 -0.060", "O 1.021 -0.672 2.480", "P 0.628 0.749 -3.435", "F 0.199 2.273 -0.240", "O -1.602 -0.402 1.978", "H -1.594 -0.907 -1.003", "H 2.093 -0.932 -0.513", "H -1.952 0.402 2.391", "H 1.428 0.021 3.021", "H -0.770 0.890 -3.653", "H 0.612 -0.669 -3.556", "H -0.651 -0.465 2.275", "H -1.478 -0.215 0.449", "H 1.322 -0.489 1.545"], "saddle 2": ["O 2.232 1.660 1.945", "Ga 1.115 1.120 0.572", "O -0.646 1.235 1.173", "O -1.270 -1.907 -1.362", "P 1.346 -1.041 -0.355", "F 1.311 2.309 -0.833", "O -2.538 0.077 -0.278", "H 3.165 1.566 1.703", "H -0.849 2.077 1.608", "H -0.096 -1.636 -0.960", "H -1.549 -2.730 -0.923", "H 1.912 -1.868 0.635", "H 2.393 -0.987 -1.295", "H -1.849 0.567 0.263", "H -1.828 -1.152 -0.955", "H -2.849 0.713 -0.940"], "intermediate 2": ["O 0.988 0.774 0.485", "Ga -0.416 -0.122 -0.350", "O 0.868 -1.748 -0.743", "O -1.646 -1.187 0.529", "P -2.116 1.857 -0.173", "F -0.541 0.096 -2.179", "O 2.972 -0.987 0.728", "H 1.734 -1.648 -0.256", "H 1.089 -1.817 -1.687", "H -1.327 -2.100 0.587", "H -1.755 3.078 -0.778", "H -2.534 2.324 1.090", "H -3.369 1.643 -0.783", "H 2.346 -0.220 0.824", "H 3.008 -1.403 1.602", "H 0.699 1.460 1.105"], "saddle 3": ["O -1.543 -0.668 1.262", "Ga -0.033 -0.730 0.241", "O 1.255 -1.693 1.373", "O 0.924 0.799 -0.127", "P -2.842 1.189 -1.485", "F -0.188 -1.792 -1.226", "O 3.116 0.108 1.350", "H 2.085 -1.118 1.493", "H 0.935 -1.954 2.254", "H 0.964 0.993 -1.076", "H -3.612 2.378 -1.560", "H -1.761 1.687 -2.257", "H -3.489 0.547 -2.573", "H 3.910 -0.123 0.843", "H 2.514 0.565 0.711", "H -2.235 -0.187 0.776"], "the products' complex": ["O -2.464 0.250 -1.787", "Ga -1.086 -0.474 -0.339", "O -1.031 1.249 0.319", "O 0.320 -1.249 1.057", "P 2.810 0.914 0.703", "F 0.126 -0.872 -1.660", "O -2.345 -1.756 0.073", "H -2.139 1.006 -2.305", "H -0.380 1.327 1.031", "H 4.184 0.847 1.042", "H -2.742 -0.414 -2.440", "H 2.590 2.215 1.221", "H 3.005 1.321 -0.641", "H 1.143 -0.704 1.060", "H 0.002 -1.246 1.976", "H -1.992 -2.414 0.689"]}, "run_times": ["search by a learned potential (OrbMol-v2) plus a model of solvation, 5 runs (5 to 16 atoms): 31 to 1,335 s each on 16 vCPUs (AMD EPYC, Intel Xeon).", "convergence of saddles, with the descents to their ends, by B3LYP-D4 in C-PCM water, in PySCF, 5 runs (16 atoms): 233 to 685 s each on 4 vCPUs (AMD EPYC).", "relaxation of the lowest candidates by B3LYP-D4 in C-PCM water, in PySCF, 11 runs (2 to 16 atoms): 12 to 432 s each on 4 vCPUs (AMD EPYC, Intel Xeon).", "vibrations by B3LYP-D4 in C-PCM water, in PySCF, 9 runs (16 atoms): 154 to 263 s each on 16 vCPUs (AMD EPYC, Intel Xeon).", "def2-TZVPD single points in PySCF, in four functionals in SMD water, and in ωB97M-V also in C-PCM and a vacuum, 16 runs (2 to 16 atoms): 11 to 393 s each on 4 vCPUs (AMD EPYC, Intel Xeon).", "vibrations by B3LYP-D4 in C-PCM water, in PySCF, 5 runs (2 to 11 atoms): 7 to 197 s each on 4 vCPUs (AMD EPYC).", "search by a learned potential (OrbMol-v2) plus a model of solvation, 4 runs (2 to 9 atoms): 11 to 243 s each on 4 vCPUs (AMD EPYC)."]}